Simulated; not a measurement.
{"reaction": "IrCp(chd) + NH3 → Ir(NH2)(chd) + CpH", "what": "Exchange of Cp in (1,3-cyclohexadiene)(cyclopentadienyl)iridium with NH3, in the gas", "ligands": {"Cp": "cyclopentadienyl", "chd": "1,3-cyclohexadiene", "NH2": "amido"}, "about": "Each species is calculated as one uncharged molecule in vacuum, in its lowest form found, whatever its form in a real solid, liquid or vapour. Molecules are chosen to fill series, and some have never been made.", "series": ["Exchange of Cp in MCp(chd) with NH3, in the gas", "Exchange of X in Ir(chd)X with NH3, in the gas"], "method": {"program": "The DFT code, in Gaussian basis sets, with all electrons and scalar relativity (X2C).", "structures": "Shapes, conformers and spins were searched with the learned potential OrbMol-v2. The lowest few of each spin were then relaxed in PBE0-D3(BJ), which also gave the harmonic vibrations. That used x2c-TZVPPall on C and H, and the energies' basis on other atoms.", "energies": "Single points on those structures, each with a search for lower electronic states, in x2c-TZVPPall (quadruple zeta from K on) with added diffuse functions, and with no counterpoise correction. Open shells are unrestricted, and so is a singlet where that lowers it. Each species has the spin that is lowest in ωB97M-V, which is the main method. ωB97M(2) is a double hybrid. Its second-order term can fail badly for a partly filled d shell, above all in the first row.", "CCSD(T)": "On restricted Hartree–Fock orbitals, in x2c-TZVPPall, plus MP2's change on going to x2c-QZVPPall with added diffuse functions. Hf to Hg instead have cc-pwCVTZ-PP and cc-pwCVQZ-PP, with core potentials. The valence is correlated, with any shells just under it, and the rest is frozen. It isn't extrapolated to a complete basis.", "thermal_terms": "An ideal gas at 1 bar, of rigid rotors with PBE0-D3(BJ)'s unscaled harmonic vibrations. The entropy of modes under about 100 cm⁻¹ is damped by Grimme's formula. Only one conformer counts, so entropies and free energies of floppy molecules are rough. All the methods share these terms, and the spin–orbit shift.", "charges_and_bond_orders": "Intrinsic charges and spin populations come from the DFT code's own form of intrinsic atomic orbitals, and bond orders are Wiberg–Mayer indices in similar orbitals.", "spin_orbit_coupling": "Its shift is that of self-consistent two-component PBE0, in a triple-zeta basis with spin–orbit core potentials on heavy atoms. A light degenerate radical has its first-order lowering instead, and a free F, Cl or Br atom has its hydride's shift plus that lowering (an atom's from the DFT code's built-in PBE atom)."}, "check_against_measurements": "This reaction counts as unchecked, as the check had too few cases like it. On 30 measured exchange enthalpies (nearly all the mean, per ligand, of replacing all of a centre's halides, methyls or hydrides with HF or water), ωB97M-V is off by a mean of 5 kJ/mol (11%), and passes the marks that were set beforehand.", "check_of_the_search": "Of 139 random reactions that were searched again, with 2.5 times the effort and other random starts, 0 of 263 species and 2 of 32 saddles came out over 4 kJ/mol lower. The largest fall in a barrier was 41 kJ/mol (13%). The reaction enthalpies moved by a mean of 0.1 kJ/mol (0.04%). That leaves out 1 whose repeat hadn't ended.", "products_less_reactants": {"enthalpy_at_298_K_kJ_per_mol": {"ωB97M-V": 198.6, "PBE0-D3(BJ)": 190.4, "r²SCAN-D4": 173.6, "ωB97M(2)": 213.5, "CCSD(T)": 190.3}, "agreement": "The 5 values agree on its sign. They span 40 kJ/mol, or 20% of ωB97M-V's.", "its_parts_kJ_per_mol": {"ωB97M-V electronic energy": 202.7, "spin–orbit shift": -0.6, "PBE0-D3(BJ) zero-point energy": -1.4, "heating to 298 K": -2.1}, "PBE0-D3(BJ)_entropy_at_298_K_J_per_mol_K": 41, "ωB97M-V_Gibbs_energy_at_1_bar_kJ_per_mol": {"298 K": 186, "500 K": 177, "700 K": 168}, "D3(BJ)_dispersion's_part_of_PBE0's_value_kJ_per_mol": 11.9}, "barrier": {"path": "One step, in the reactant's spin, in which one molecule of the co-reactant binds to the centre, and passes a hydrogen to the leaving ligand's donor atom. No other mechanism was searched, and one may be faster. Any complex of the two reactants isn't calculated here. Where a Lewis acid meets a base such as NH3 or H2O, the barrier from their complex can be higher by 100 kJ/mol or more.", "search": "It's the lowest found in 24 tries with the learned potential OrbMol-v2, refined in PBE0-D3(BJ). It was followed downhill to both sides in PBE0-D3(BJ) too.", "check_against_measurements": "This kind of step is unchecked, as the check had no such case. A check on 9 measured activation energies (of β-hydride elimination from alkyls of B, Al and Ga, and of the decay of SiH4, Si2H6 and GeH4) missed its marks, as only 5 gave a saddle in PBE0. With ωB97M-V added for such saddles, 9 of the same cases give one, and ωB97M-V is off by a mean of 10 kJ/mol (6.3%), and most on Si2H6, whose saddle lies under its products. Its changes between like molecules are 83% off, and too few are clear for a verdict.", "notes": ["In enthalpy the saddle lies below the separate products, so parting those takes more than this barrier."], "from_the_separate_reactants_to_the_saddle_without_tunnelling": {"enthalpy_at_298_K_kJ_per_mol": {"ωB97M-V": 175.6, "PBE0-D3(BJ)": 148.4, "r²SCAN-D4": 127.1, "ωB97M(2)": 173.9, "CCSD(T)": 165.5}, "agreement": "The 5 values agree on its sign. They span 49 kJ/mol, or 28% of ωB97M-V's.", "its_parts_kJ_per_mol": {"ωB97M-V electronic energy": 186.3, "spin–orbit shift": -1.3, "PBE0-D3(BJ) zero-point energy": -4.8, "heating to 298 K": -4.7}, "PBE0-D3(BJ)_entropy_at_298_K_J_per_mol_K": -151, "ωB97M-V_Gibbs_energy_at_1_bar_kJ_per_mol": {"298 K": 221, "500 K": 252, "700 K": 283}, "D3(BJ)_dispersion's_part_of_PBE0's_value_kJ_per_mol": -14.0}, "saddle_in_PBE0-D3(BJ)": {"imaginary_wavenumber_cm⁻¹": 1218, "breaking": [{"bond": "N–H", "length_Å": 1.383, "order": 0.38}, {"bond": "Ir–C", "length_Å": 3.06, "order": 0.04}], "forming": [{"bond": "C–H", "length_Å": 1.323, "order": 0.47}, {"bond": "Ir–N", "length_Å": 2.037, "order": 0.55}], "moving_hydrogen's_intrinsic_charge_e": 0.24, "centre's_intrinsic_charge_e": 0.69, "atoms_Å": "Ir 0.000 0.000 0.000; C 1.660 -0.296 2.553; C 0.365 0.321 2.213; C -0.583 -0.721 2.028; C 0.102 -1.966 2.250; C 1.393 -1.707 2.623; H 2.362 0.195 3.219; H 0.108 1.345 2.449; H -1.657 -0.606 2.084; H -0.341 -2.945 2.133; H 2.142 -2.460 2.832; C -0.791 1.592 -2.414; C -1.772 1.985 -1.304; C -1.886 0.882 -0.283; C -1.946 -0.485 -0.675; C -0.984 -0.837 -1.674; C -0.181 0.237 -2.134; H -1.292 1.572 -3.389; H 0.010 2.328 -2.496; H -1.434 2.893 -0.799; H -2.764 2.209 -1.713; H -2.435 1.147 0.618; H -2.532 -1.238 -0.167; H -0.803 -1.872 -1.935; H 0.667 -0.030 -2.757; N 2.025 0.214 0.054; H 2.212 -0.220 1.353; H 2.532 -0.081 -0.775; H 2.280 1.180 0.227"}}, "rates": {"method": "Transition-state theory for this one path, with no tunnelling or recrossing, for a free precursor molecule in 100 Pa of the co-reactant. It's capped where the step or its reverse would outrun the collisions of hard spheres 5 Å across. Where the two bind by over about 90 kJ/mol, most of the precursor can be held as their complex, and reacts more slowly than this. It's the forward rate alone, in the high-pressure limit, so a small molecule at a reactor's pressure can be far slower, and a surface far faster. The rates aren't checked against measurements, and an error of 10 kJ/mol changes one 8-fold at 300 °C. The methods share their entropies, whose error can be tenfold too, and isn't in the spread.", "200 °C": {"log10_of_the_rate_per_s": {"ωB97M-V": -17.3, "PBE0-D3(BJ)": -14.3, "r²SCAN-D4": -12.0, "ωB97M(2)": -17.2, "CCSD(T)": -16.2}, "spread_across_methods_in_powers_of_ten": 5.4, "in_ωB97M-V": {"set_by": "the saddle", "ΔH_kJ_per_mol": 176, "log10_of_the_prefactor_of_exp(−ΔH/RT)_per_s": 2.1}}, "300 °C": {"log10_of_the_rate_per_s": {"ωB97M-V": -13.9, "PBE0-D3(BJ)": -11.4, "r²SCAN-D4": -9.5, "ωB97M(2)": -13.7, "CCSD(T)": -13.0}, "spread_across_methods_in_powers_of_ten": 4.4, "in_ωB97M-V": {"set_by": "the saddle", "ΔH_kJ_per_mol": 177, "log10_of_the_prefactor_of_exp(−ΔH/RT)_per_s": 2.2}}, "400 °C": {"log10_of_the_rate_per_s": {"ωB97M-V": -11.5, "PBE0-D3(BJ)": -9.4, "r²SCAN-D4": -7.7, "ωB97M(2)": -11.3, "CCSD(T)": -10.7}, "spread_across_methods_in_powers_of_ten": 3.8, "in_ωB97M-V": {"set_by": "the saddle", "ΔH_kJ_per_mol": 178, "log10_of_the_prefactor_of_exp(−ΔH/RT)_per_s": 2.3}}}, "species": [{"species": "IrCp(chd)", "name": "(1,3-cyclohexadiene)(cyclopentadienyl)iridium", "formula": "C11H13Ir", "spin": "singlet", "spins_tried": ["singlet", "triplet"], "starts_relaxed": {"by the learned potential": 54, "by DFT, until clearly higher": 3}, "in_PBE0-D3(BJ)": {"bonds_to_the_centre": [{"ligand": "Cp", "count": 1, "binds": "by 5 of its 5 possible donor atoms", "distances_Å": {"Ir–C": [2.177, 2.188, 2.188, 2.257, 2.257]}, "sum_of_those_bonds'_orders": 1.39, "ligand's_intrinsic_charge_e": -0.37}, {"ligand": "chd", "count": 1, "binds": "by 4 of its 4 possible donor atoms", "distances_Å": {"Ir–C": [2.103, 2.103, 2.119, 2.12]}, "sum_of_those_bonds'_orders": 1.99, "ligand's_intrinsic_charge_e": -0.39}], "angles_degrees": {"Cp–Ir–chd": [175]}, "centre's_charge_e": {"intrinsic": 0.76, "Bader": 0.54}, "dipole_moment_D": 0.93, "highest_filled_level_eV": -5.72, "orbital_gap_eV": 5.52, "zero_point_energy_kJ_per_mol": 551.6, "entropy_at_298_K_J_per_mol_K": 415, "strongest_harmonic_infrared_bands_[cm⁻¹,km/mol]": [[820, 22], [3016, 30], [3031, 122], [3091, 36], [3142, 48]], "atoms_Å": "Ir 0.000 0.000 0.000; C 0.805 0.708 1.986; C -0.309 -0.162 2.160; C 0.029 -1.446 1.628; C 1.348 -1.337 1.086; C 1.829 -0.018 1.323; H 0.854 1.741 2.293; H -1.241 0.096 2.636; H -0.581 -2.333 1.658; H 1.897 -2.130 0.603; H 2.795 0.363 1.036; C -2.471 -0.395 -1.746; C -1.370 -1.176 -2.461; C -0.017 -0.674 -2.010; C 0.247 0.739 -1.954; C -0.781 1.468 -1.287; C -1.851 0.627 -0.820; H -3.134 0.105 -2.463; H -3.102 -1.066 -1.159; H -1.444 -2.242 -2.235; H -1.459 -1.083 -3.550; H 0.822 -1.292 -2.319; H 1.169 1.205 -2.275; H -0.691 2.525 -1.071; H -2.548 1.101 -0.135"}}, {"species": "NH3", "name": "ammonia", "formula": "H3N", "smiles": "N", "spin": "singlet"}, {"species": "Ir(NH2)(chd)", "name": "amido(1,3-cyclohexadiene)iridium", "formula": "C6H10IrN", "spin": "singlet", "spins_tried": ["singlet", "triplet"], "starts_relaxed": {"by the learned potential": 54, "by DFT, until clearly higher": 4}, "in_PBE0-D3(BJ)": {"bonds_to_the_centre": [{"ligand": "NH2", "count": 1, "distances_Å": {"Ir–N": 1.886}, "bond_order": 0.9, "relaxed_force_constant_N_per_m": 405, "ligand's_intrinsic_charge_e": -0.34}, {"ligand": "chd", "count": 1, "binds": "by 4 of its 4 possible donor atoms", "distances_Å": {"Ir–C": [2.076, 2.076, 2.124, 2.124]}, "sum_of_those_bonds'_orders": 2.24, "ligand's_intrinsic_charge_e": -0.18}], "angles_degrees": {"N–Ir–chd": [166]}, "centre's_charge_e": {"intrinsic": 0.52, "Bader": 0.54}, "dipole_moment_D": 0.24, "highest_filled_level_eV": -5.8, "orbital_gap_eV": 5.02, "zero_point_energy_kJ_per_mol": 397.0, "entropy_at_298_K_J_per_mol_K": 375, "strongest_harmonic_infrared_bands_[cm⁻¹,km/mol]": [[411, 64], [655, 48], [724, 49], [1044, 26], [3040, 69]], "atoms_Å": "Ir 0.000 0.000 0.000; N 0.317 0.953 -1.597; H 1.136 0.714 -2.142; H -0.199 1.696 -2.041; C -1.803 1.010 2.061; C -2.623 -0.025 1.279; C -1.707 -1.017 0.601; C -0.591 -1.566 1.307; C 0.165 -0.612 2.027; C -0.325 0.726 1.917; H -2.004 2.017 1.689; H -2.069 1.010 3.124; H -3.233 0.465 0.519; H -3.315 -0.564 1.936; H -2.181 -1.670 -0.126; H -0.225 -2.572 1.153; H 1.132 -0.860 2.444; H 0.338 1.509 2.274"}}, {"species": "CpH", "name": "cyclopentadiene", "formula": "C5H6", "smiles": "C1=CCC=C1", "spin": "singlet"}], "run_times": ["search over shapes, conformers and spins, with the learned potential OrbMol-v2, 4 runs (4 to 25 atoms): 11 to 219 s each on 4 vCPUs (AMD EPYC, Intel Xeon).", "PBE0-D3(BJ) relaxations and vibrations, in the DFT code (25 atoms): 384 s on 16 vCPUs (AMD EPYC).", "single points in four functionals, with PBE0's charges and bond orders, in the DFT code, 2 runs (25 to 29 atoms): 173 to 228 s each on 16 vCPUs (AMD EPYC).", "PBE0-D3(BJ) relaxations and vibrations, in the DFT code, 2 runs (4 to 11 atoms): 7 to 23 s each on 4 vCPUs (AMD EPYC).", "single points in four functionals, with PBE0's charges and bond orders, in the DFT code, 2 runs (4 to 11 atoms): 15 to 40 s each on 4 vCPUs (AMD EPYC).", "PBE0-D3(BJ) relaxations and vibrations, in the DFT code (18 atoms): 629 s on 8 vCPUs (AMD EPYC).", "single points in four functionals, with PBE0's charges and bond orders, in the DFT code (18 atoms): 406 s on 8 vCPUs (AMD EPYC).", "PBE0 single points without and with spin–orbit coupling, in the DFT code, 2 runs (18 to 25 atoms): 17 to 31 s each on 8 vCPUs (AMD EPYC).", "CCSD(T) in a triple-zeta basis, and MP2 in a quadruple-zeta one, in the DFT code, 2 runs (25 to 29 atoms): 52 to 89 s each on one H200.", "PBE0 single points without and with spin–orbit coupling, in the DFT code, 2 runs (4 to 11 atoms): 3 to 6 s each on 4 vCPUs (AMD EPYC).", "CCSD(T) in a triple-zeta basis, and MP2 in a quadruple-zeta one, in the DFT code (4 atoms): 3 s on 4 vCPUs (AMD EPYC).", "CCSD(T) in a triple-zeta basis, and MP2 in a quadruple-zeta one, in the DFT code (18 atoms): 347 s on 32 vCPUs (AMD EPYC).", "CCSD(T) in a triple-zeta basis, and MP2 in a quadruple-zeta one, in the DFT code (11 atoms): 24 s on 8 vCPUs (AMD EPYC).", "search for the saddle point, with the learned potential OrbMol-v2 (29 atoms): 842 s on 4 vCPUs (AMD EPYC).", "PBE0-D3(BJ) saddle search and vibrations, in the DFT code (29 atoms): 770 s on 16 vCPUs (AMD EPYC).", "PBE0 single points without and with spin–orbit coupling, in the DFT code (29 atoms): 25 s on 16 vCPUs (AMD EPYC)."]}